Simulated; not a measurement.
{"formula": "Pr2Fe17", "space_group": "R-3m", "property": "electric field gradients and quadrupole couplings", "method": {"name": "r²SCAN", "program": "our DFT code", "known_error": "In our tests on 74 crystals, none a known magnet or with a U, 83 quadrupole couplings lay typically 10% from the measured ones, but small ones can be far off, and in four salts with nearly degenerate d orbitals Fe's Mössbauer splittings were mostly 1.6 to 3 times too large."}, "notes": ["The gradients are for atoms at rest. Vzz is the tensor's principal value of largest size. A site's number counts its element's sites in the structure's order.", "The gradients are those of the magnetic state, whose order, uneven filling of the orbitals or slight distortion can give a site a gradient or an asymmetry that the structure's symmetry forbids. Where it makes a site's atoms differ, the largest is given.", "In our tests on five metals of lanthanides with 4f in the core, each relaxed in both codes, our DFT code's and VASP's gradients at atoms other than the lanthanide and Pt differed by up to a quarter, and small ones and their asymmetries by more.", "The remaining notes are on the crystal's structure and ground state.", "Pr is calculated as trivalent, with its 4f electrons held in the core, so their moment and levels are left out. Its PAW file is pslibrary's, regenerated with an added f projector that was set by agreement with VASP.", "r²SCAN puts the magnetic metals Cr, Fe and Co too low in energy beside many of their compounds, so one that has been made can seem unstable, most of all where that element is among its competing phases.", "r²SCAN can give a metal moments that are too large, or that the real one lacks, and can choose the wrong order."], "structure": {"cell": {"a": 8.63, "c": 12.61}, "sites": [["Pr", "6c", 0, 0, 0.3394], ["Fe", "6c", 0, 0, 0.0952], ["Fe", "9d", 0.5, 0, 0.5], ["Fe", "18f", 0.2867, 0, 0], ["Fe", "18h", 0.1647, 0.8353, 0.1758]], "relaxed_in": "r²SCAN", "starting_structure": "a measured one from the Crystallography Open Database"}, "values": {"sites": {"Pr": {"Vzz_1e21_V_per_m2": null}, "Fe1": {"Vzz_1e21_V_per_m2": 0.34, "asymmetry": 0.0, "Vzz_axis": "along c (towards a neighbouring Fe)"}, "Fe2": {"Vzz_1e21_V_per_m2": 4.15, "asymmetry": 0.58, "Vzz_axis": "at 76° to its shortest bond (to Fe)"}, "Fe3": {"Vzz_1e21_V_per_m2": 5.11, "asymmetry": 0.71, "Vzz_axis": "at right angles to c"}, "Fe4": {"Vzz_1e21_V_per_m2": -6.9, "asymmetry": 0.19, "Vzz_axis": "at right angles to c"}}}, "ground_state": {"method": "r²SCAN", "program": "our DFT code", "energy_above_hull_meV_per_atom": 69, "magnetic_order_without_4f_moments": "ferromagnetic"}, "notes_on_the_results": {"notes": ["In 10²¹ V/m², Vzz comes out as −0.35 (asymmetry 0.00) at Pr. That isn't given as a value, since the 4f electrons are frozen as a round shell, which leaves out their own gradient.", "By Löwdin's projections, Fe2's d orbitals hold 6.82 electrons, and dxy + dx²−y² − (dxz + dyz)/2 − dz² is +0.01, with z along the axis of Vzz; Fe3's d orbitals hold 6.73 electrons, and dxy + dx²−y² − (dxz + dyz)/2 − dz² is +0.14, with z along the axis of Vzz; Fe4's d orbitals hold 6.73 electrons, and dxy + dx²−y² − (dxz + dyz)/2 − dz² is −0.12, with z along the axis of Vzz. These counts move charge from anions to cations, so they compare only between sites with like neighbours, and to about 0.03 electron. A positive imbalance makes Vzz more positive, but uneven p orbitals, which aren't counted, often outweigh it."]}, "run_times": {"this_property": ["Our DFT code, r²SCAN single point with electric field gradients, 2 runs (19 atoms, spin-polarised): 59 s (400 k-points) and 80 s (864 k-points) on 16 vCPUs (AMD EPYC).", "Our DFT code, r²SCAN single point (19 atoms, 400 k-points, spin-polarised): 69 s on 16 vCPUs (AMD EPYC).", "Together these used 55 vCPU-minutes."]}}